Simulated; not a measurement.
{"formula": "SrLaMnSnO6", "space_group": "P1", "property": "surface energy and band edges", "of": {"face": "(0 0 1)", "terminations": ["SrLaO2, with 2 O at 1.65 Å beneath it as cut", "2 O, with MnSn at 0.33 Å and 2 O at 0.66 Å beneath it as cut"]}, "method": {"name": "r²SCAN+U (U = 1.7 eV on Mn) on a slab", "program": "dft"}, "notes": ["The cut breaks 9.1 La–O (2.43 to 2.80 Å), 9.1 Sr–O (2.53 to 2.87 Å), 3.0 Mn–O (1.95 Å) and 3.0 Sn–O (2.08 Å) bonds per nm², besides 3.0 Sr–O (3.20 Å) contacts, for the two new faces together.", "The slab's two sides differ, so its energy and stress are their means, and any pair of numbers is in the order of the terminations.", "With a U, the d or f electrons at a face may have several states, and no other was sought.", "The slab is bare and stoichiometric. A learned potential (PET-OMat) chose its cut.", "The values leave out spin–orbit coupling.", "The remaining notes are on the crystal's structure and ground state.", "In our tests on oxides, the gap in r²SCAN with a U missed measured ones by 0.5 eV on average, and was about as often too wide as too narrow.", "r²SCAN+U can choose the wrong magnetic order, or give one to a crystal that really has none.", "With a U, an order of the d orbitals can distort a crystal far more than it really does."], "caution": "Some of these results are doubtful; see the notes after them.", "structure": {"cell": {"a": 5.713, "b": 5.761, "c": 7.825, "alpha": 89.38, "beta": 89.6, "gamma": 86.27}, "sites": [["Sr", "1a", 0, 0, 0], ["Sr", "1a", 0.4937, 0.5571, 0.5018], ["La", "1a", 0.007, 0.0736, 0.5006], ["La", "1a", 0.5118, 0.4932, 0.0029], ["Mn", "1a", 0.0031, 0.5335, 0.2507], ["Mn", "1a", 0.5003, 0.0294, 0.752], ["Sn", "1a", 0.5024, 0.0269, 0.2519], ["Sn", "1a", 0.9996, 0.536, 0.7509], ["O", "1a", 0.0853, 0.547, 0.0091], ["O", "1a", 0.1976, 0.8096, 0.7095], ["O", "1a", 0.2226, 0.8342, 0.2926], ["O", "1a", 0.2753, 0.3218, 0.289], ["O", "1a", 0.284, 0.2998, 0.7089], ["O", "1a", 0.4324, 0.0579, 0.9928], ["O", "1a", 0.5854, 0.0141, 0.5105], ["O", "1a", 0.7011, 0.7521, 0.7968], ["O", "1a", 0.7178, 0.7298, 0.2085], ["O", "1a", 0.7686, 0.2383, 0.2153], ["O", "1a", 0.7869, 0.2708, 0.7899], ["O", "1a", 0.9311, 0.5114, 0.4916]], "relaxed_in": "r²SCAN+U (U = 1.7 eV on Mn)", "starting_structure": "a calculated one from the Alexandria database", "slab": {"atoms": 120, "thickness_A": 23.5, "surface_cell": {"a": 7.85, "b": 8.37, "gamma": 89.5}}}, "values": {"mean_surface_energy_J_per_m2": null, "ionisation_energy_eV": null, "electron_affinity_eV": null}, "ground_state": {"method": "r²SCAN+U", "program": "dft", "energy_above_hull_meV_per_atom": 33, "magnetic_order": "ferromagnetic"}, "notes_on_the_results": {"notes": ["As cut, the slab seems to have an electric field inside, from a polar cut or from charge that passes between its sides, and it wasn't relaxed. Another termination of this face needn't have one. Such a field tilts a slab's levels, and makes its energy depend on its thickness. So its figures are unreliable, and none is given as a value.", "The remaining notes are on the crystal's structure and ground state.", "The crystal's relaxation began in space group Pc with 20 atoms in the primitive cell, and didn't keep that symmetry.", "The gap depends on the magnetic order: on the k-points of the final runs in r²SCAN+U, an order with opposed spins at +3.6 meV per Mn has a gap about 0.6 eV wider than the given order's."], "on_the_method": {"known_error": "None applies, since it gives no value."}}, "run_times": {"this_property": ["The learned potential PET-OMat, first guess at the structure, which DFT may not use (40 atoms): 12 s on 4 vCPUs (AMD EPYC).", "The learned potential PET-OMat, screening and relaxations of candidate slabs, 8 runs: from 9 s (at most 96 atoms) to 7.8 min (at most 200 atoms, 7 faces) on 16 vCPUs (AMD EPYC), summing to 24 min.", "r²SCAN+U single point, 19 runs (spin-polarised): from 63 s (40 atoms, 72 k-points) to 25 min (200 atoms, 9 k-points, cell with vacuum) on 16 vCPUs (AMD EPYC), summing to 2.1 h.", "r²SCAN+U single point, 5 runs (spin-polarised, cell with vacuum): from 12 min (120 atoms, 35 k-points) to 36 min (200 atoms, 25 k-points) on 32 vCPUs (AMD EPYC), summing to 95 min.", "r²SCAN+U relaxation in a fixed cell, 3 runs (spin-polarised): from 3.1 min (80 atoms, 6 k-points, cell with vacuum, 7 steps) to 7.2 min (120 atoms, 6 k-points, cell with vacuum, 7 steps) on 16 vCPUs (AMD EPYC), summing to 14 min.", "r²SCAN+U single point with band energies, 3 runs (spin-polarised): from 15 s (20 atoms, 36 k-points, bands at 1 k-point) to 9.2 min (120 atoms, 12 k-points, bands at 17 k-points, cell with vacuum) on 16 vCPUs (AMD EPYC), summing to 9.9 min.", "HSE06 single point with band energies (20 atoms, 36 k-points, bands at 1 k-point, spin-polarised): 58 s on 16 vCPUs (AMD EPYC).", "Together these used 97 vCPU-hours.", "These runs were for 8 cuts of its faces together."]}}